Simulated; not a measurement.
{"formula": "Sr3In2Cl8", "space_group": "C2/m", "property": "spin–orbit splittings at the band edges", "method": {"name": "r²SCAN with spin–orbit coupling", "program": "dft", "known_error": "In our tests on 11 semiconductors with no atom heavier than tellurium, r²SCAN's split-off energies were typically 5% under the measured ones (in Carrier and Wei, arXiv:cond-mat/0403409), while its gaps are usually too narrow, and its spin splittings have had only one test against measurement (Sakano et al., arXiv:1205.3005)."}, "notes": ["The bands, and so the gap, were made self-consistent with spin–orbit coupling, with no atom moved.", "The crystal has an inversion, which with time reversal keeps every level twofold, so no band's spins are split.", "Coordinates of k are in the reciprocal axes of the conventional cell.", "The remaining notes are on the crystal's structure and ground state.", "The gap of a halide in r²SCAN+rVV10 is typically 25 to 35% too narrow, by our tests."], "structure": {"cell": {"a": 15.115, "b": 8.647, "c": 7.4, "beta": 110.14}, "sites": [["Sr", "2a", 0, 0, 0], ["Sr", "4h", 0, 0.2586, 0.5], ["In", "4i", 0.2791, 0, 0.847], ["Cl", "4i", 0.1042, 0, 0.4109], ["Cl", "4i", 0.3851, 0, 0.5607], ["Cl", "8j", 0.1122, 0.23, 0.901]], "relaxed_in": "r²SCAN+rVV10", "starting_structure": "a calculated one from the Alexandria database"}, "values": {"r²SCAN_gap_without_the_coupling_eV": 3.91, "r²SCAN_gap_with_the_coupling_eV": 3.88, "valence_top_at": "near k = (0.26, 0.01, 0.29)", "conduction_bottom_at": "zone-boundary point k = (1, 0, 0)", "valence_spin_splitting_meV": 0, "valence_spin_splitting_coefficient_α_eV_Å": 0, "conduction_spin_splitting_meV": 0, "conduction_spin_splitting_coefficient_α_eV_Å": 0}, "ground_state": {"method": "r²SCAN+rVV10", "program": "dft", "energy_above_hull_meV_per_atom": 112, "magnetic_order": "none"}, "notes_on_the_results": {"notes": ["Without the coupling, neither edge is a threefold level that lies clear of the other bands, so no split-off energy is given."]}, "run_times": {"this_property": ["r²SCAN single point (13 atoms, 24 k-points): 15 s on 4 vCPUs (Intel Xeon).", "r²SCAN single point (13 atoms, 100 k-points): 9 s on 16 vCPUs (Intel Xeon).", "r²SCAN single point with band energies, 2 runs (13 atoms, 24 k-points): 8 s (bands at 33 k-points) and 16 s (bands at 78 k-points) on 16 vCPUs (Intel Xeon).", "r²SCAN single point with band energies (13 atoms, 24 k-points, bands at 26 k-points): 29 s on 4 vCPUs (Intel Xeon).", "r²SCAN+SOC single point with band energies (13 atoms, 24 k-points, with a search for the band edges over many further k-points): 27 s on 16 vCPUs (Intel Xeon).", "Together these used 19 vCPU-minutes."]}}